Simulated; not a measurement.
{"formula": "NiGa2O4", "space_group": "Imma", "property": "surface energy and band edges", "of": {"face": "(0 1 1)", "termination": "half a plane of Ni2Ga, with O at 1.11 Å beneath it as cut"}, "method": {"name": "r²SCAN+U (U = 2.4 eV on Ni) on a slab, with HSE06 for the band edges that are marked so", "program": "dft", "known_error": "Magnets with a gap are untested, and on ten faces of other crystals ionisation energies were on average 0.8 eV too low in r²SCAN and 0.4 eV off in HSE06, and up to 1.7 and 1.1 too low. No slab in those tests had a U."}, "notes": ["The slab was started in the crystal's magnetic order, and no other was tried at the face.", "The moments are sizes, for each element's outermost atoms, however deep those lie. Each is within a sphere whose radius is about 0.4 of its atom's shortest bond, so a change in that bond at the face changes the value by that alone.", "The cut leaves half of one plane on each side, and a face that ends in a whole plane can have very different values.", "The cut breaks 20.4 Ni–O (2.04 to 2.06 Å) and 10.2 Ga–O (1.96 to 2.01 Å) bonds per nm², for the two new faces together.", "With a U, the d or f electrons at a face may have several states, and no other was sought.", "The slab is bare and stoichiometric. A learned potential (PET-OMat) chose its cut and starting positions, from which r²SCAN+U relaxed it, with its middle held. A reconstruction may have been missed.", "The remaining notes are on the crystal's structure and ground state.", "In our tests on oxides of divalent Mn or Ni, the gap in r²SCAN with a U was mostly too narrow, by up to 1.8 eV.", "r²SCAN+U can choose the wrong magnetic order, or give one to a crystal that really has none."], "caution": "Some of these results are doubtful; see the notes after them.", "structure": {"cell": {"a": 5.79, "b": 5.909, "c": 8.256}, "sites": [["Ni", "4c", 0.25, 0.25, 0.25], ["Ga", "4a", 0, 0, 0], ["Ga", "4e", 0, 0.25, 0.6328], ["O", "8h", 0, 0.0066, 0.2369], ["O", "8i", 0.2352, 0.25, 0.0005]], "relaxed_in": "r²SCAN+U (U = 2.4 eV on Ni)", "starting_structure": "a calculated one from the Materials Project", "slab": {"atoms": 140, "thickness_A": 24.0, "surface_cell": {"a": 5.79, "b": 10.15, "gamma": 90.0}}}, "values": {"surface_energy_J_per_m2": 2.1, "ionisation_energy_eV": 5.08, "electron_affinity_eV": 3.03, "ionisation_energy_hse06_eV": 5.75, "electron_affinity_hse06_eV": 2.63, "gap_at_face_eV": 2.05, "tensile_surface_stress_averaged_over_directions_N_per_m": -5.8, "outer_atoms_move_out_from_slab_middle_A": {"Ga": -1.7, "Ni": {"least": -0.64, "greatest": -0.45}}, "moment_within_spheres_of_topmost_atoms_μB": {"Ni": 1.58}, "their_moment_within_spheres_in_the_crystal_μB": {"Ni": 1.69}}, "ground_state": {"method": "r²SCAN+U", "program": "dft", "energy_above_hull_meV_per_atom": 6, "magnetic_order": "antiferromagnetic"}, "notes_on_the_results": {"notes": ["Relaxing forms new Ga–O bonds of 1.80 Å in place of severed ones.", "It moves Ga atoms by up to 1.7 Å, so the values are of a face that has rearranged, and may no longer end as it was cut.", "The remaining notes are on the crystal's structure and ground state.", "The crystal lies 6 meV per atom above another structure of this formula, one from OQMD in space group P4_122."]}, "run_times": {"this_property": ["The learned potential PET-OMat, first guess at the structure, which DFT may not use (28 atoms): 11 s on 4 vCPUs (AMD EPYC).", "The learned potential PET-OMat, screening and relaxations of candidate slabs, 4 runs: from 2.2 min (at most 96 atoms, 1 face) to 5.8 min (at most 200 atoms, 6 faces) on 16 vCPUs (AMD EPYC), summing to 14 min.", "r²SCAN+U relaxation in a fixed cell (56 atoms, 9 k-points, spin-polarised, cell with vacuum, 4 steps): 3.0 min on 4 vCPUs (Intel Xeon 6975P-C).", "r²SCAN+U relaxation in a fixed cell (84 atoms, 4 k-points, spin-polarised, cell with vacuum, 5 steps): 6 s on one H100 GPU.", "r²SCAN+U single point, 3 runs (spin-polarised): from 34 s (28 atoms, 54 k-points) to 3.0 min (56 atoms, 16 k-points, cell with vacuum) on 4 vCPUs (Intel Xeon), summing to 4.3 min.", "r²SCAN+U single point (84 atoms, 9 k-points, spin-polarised, cell with vacuum): 6 s on one H100 GPU.", "r²SCAN+U relaxation in a fixed cell, 4 runs (spin-polarised, cell with vacuum): from 69 s (84 atoms, 6 k-points, 4 steps) to 3.3 min (140 atoms, 6 k-points, 4 steps) on 16 vCPUs (AMD EPYC), summing to 9.0 min.", "r²SCAN+U single point, 7 runs (spin-polarised, cell with vacuum): from 31 s (56 atoms, 9 k-points) to 4.4 min (140 atoms, 9 k-points) on 16 vCPUs (AMD EPYC), summing to 13 min.", "r²SCAN+U single point (28 atoms, 40 k-points, spin-polarised): 29 s on 4 vCPUs (AMD EPYC).", "r²SCAN+U single point with band energies, 3 runs (spin-polarised, cell with vacuum): from 4.2 min (84 atoms, 16 k-points, bands at 28 k-points) to 9.1 min (140 atoms, 9 k-points, bands at 20 k-points) on 16 vCPUs (AMD EPYC), summing to 20 min.", "r²SCAN+U single point with band energies (28 atoms, 24 k-points, bands at 1 k-point, spin-polarised): 18 s on 4 vCPUs (AMD EPYC).", "HSE06 single point (28 atoms, 24 k-points, spin-polarised): 40 s on 16 vCPUs (Intel Xeon).", "HSE06 single point, 3 runs (spin-polarised, cell with vacuum): from 3.3 min (56 atoms, 9 k-points) to 11 min (84 atoms, 6 k-points) on 16 vCPUs (AMD EPYC), summing to 19 min.", "Together these used 21 vCPU-hours and 12 s of an H100.", "These runs were for 3 cuts of its faces together."]}}